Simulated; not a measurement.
{"formula": "BaPdAu", "space_group": "P-6m2", "property": "electric field gradients and quadrupole couplings", "method": {"name": "r²SCAN", "program": "our DFT code", "known_error": "These runs use's own PAW data, which differ from the ground state's."}, "notes": ["The gradients are for atoms at rest. Vzz is the tensor's principal value of largest size. A coupling is the size of eQVzz/h, for the isotope's tabulated quadrupole moment Q (Stone, IAEA, INDC(NDS)-0833, 2021).", "Spin–orbit coupling is left out, which can move the gradients at and beside Au. In our tests it moved some heavy elements' by next to nothing, and Bi's in Bi₂Se₃ by over half."], "caution": "Some of these results are doubtful; see the notes after them.", "values": {"sites": {"Ba": {"Vzz_1e21_V_per_m2": -5.64, "asymmetry": 0.0, "isotope": "137Ba", "quadrupole_coupling_size_MHz": 32.2, "highest_NQR_line_MHz": 16.1}, "Pd": {"Vzz_1e21_V_per_m2": 7.68, "asymmetry": 0.0, "isotope": "105Pd", "quadrupole_coupling_size_MHz": 123, "highest_NQR_line_MHz": 36.8}, "Au": {"Vzz_1e21_V_per_m2": 29.7, "asymmetry": 0.0, "Vzz_axis": "along c", "isotope": "197Au", "quadrupole_coupling_size_MHz": 393, "highest_NQR_line_MHz": 196}}}, "structure": {"cell": {"a": 4.659, "c": 4.355}, "sites": [["Ba", "1a", 0, 0, 0], ["Pd", "1d", "1/3", "2/3", 0.5], ["Au", "1f", "2/3", "1/3", 0.5]], "relaxed_in": "r²SCAN", "starting_structure": "a calculated one from the Alexandria database"}, "ground_state": {"method": "r²SCAN", "program": "our DFT code", "energy_above_hull_meV_per_atom": 47, "magnetic_order": "none"}, "notes_on_the_results": {"notes": ["By Löwdin's projections in our DFT code, Au's d orbitals hold 9.72 electrons, and dxy + dx²−y² − (dxz + dyz)/2 − dz² is −0.02, with z along the axis of Vzz. These counts move charge from anions to cations, so they compare only between sites with like neighbours, and to about 0.03 electron. A positive imbalance makes Vzz more positive, but uneven p orbitals, which aren't counted, often outweigh it.", "The gradient at Pd is what is left of large parts that cancel. In our repeats of gradients over 0.3 × 10²¹ V/m² that passed our other checks, our DFT code's and VASP's sizes differed by over a quarter at 3 of 36 sites of Pd.", "The gradient at Au is less sure than the known error says. Those of linear gold(I) were 11 to 38% too small, and those of square-planar gold(III) up to 1.9 mm/s off, most of all where the measured one is near zero.", "At Ba and Pd, a coarser mesh of k-points may change the gradient by up to a quarter, or by 0.04 × 10²¹ V/m² where it is small."]}, "run_times": {"this_property": ["Our DFT code, r²SCAN single point with electric field gradients (3 atoms, 14,976 k-points): 3.3 min on 4 vCPUs (Intel Xeon).", "Our DFT code, r²SCAN single point with electric field gradients on a coarser k-mesh as a check (3 atoms, 5,700 k-points): 24 s on 4 vCPUs (Intel Xeon).", "Our DFT code, r²SCAN single point (3 atoms, 2,940 k-points): 22 s on 4 vCPUs (AMD EPYC).", "Together these used 16 vCPU-minutes."]}}